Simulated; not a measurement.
{"formula": "Cu2HgSiS4", "space_group": "Pmn2_1", "property": "pair of antisites", "of": {"defect": "Cu and Hg on each other's sites", "charge": 0}, "method": {"name": "r²SCAN supercell, relaxed in a fixed cell", "program": "dft", "known_error": "It wasn't checked against measurement; in seven tests a larger cell changed it by up to 0.34 eV, and may change it by more where the two atoms aren't neighbours or leave their sites."}, "notes": ["Two nearby atoms of unlike elements, from among Cu, Hg and Si, were exchanged in a supercell of 64 atoms that repeats every 11.8 Å, and all atoms were relaxed in the fixed cell.", "Only the neutral defect was calculated, though in a crystal with a gap a charged one may cost less.", "The values leave out spin–orbit coupling.", "The remaining notes are on the crystal's structure and ground state.", "r²SCAN puts Cu's and Ag's filled d levels too high, so such a compound's gap is typically 0.6 to 1.1 eV too narrow, and can close."], "structure": {"cell": {"a": 7.609, "b": 6.447, "c": 6.266}, "sites": [["Cu", "4b", 0.2489, 0.1734, 0], ["Hg", "2a", 0, 0.3478, 0.4948], ["Si", "2a", 0, 0.6813, 0.0055], ["S", "2a", 0, 0.3576, 0.0893], ["S", "2a", 0, 0.7116, 0.6647], ["S", "4b", 0.2228, 0.8407, 0.1362]], "relaxed_in": "r²SCAN", "starting_structure": "a calculated one from the Materials Project"}, "values": {"energy_to_exchange_two_nearby_atoms_eV": 0.39}, "ground_state": {"method": "r²SCAN", "program": "dft", "energy_above_hull_meV_per_atom": 0, "magnetic_order": "none"}, "notes_on_the_results": {"notes": ["The cheapest pair is Cu–Hg (3.80 Å), whose exchange takes 0.39 eV.", "The mean distance to the atoms that were nearest to each site goes from 2.30 to 2.54 Å with Hg on Cu's site (4 S) and from 2.57 to 2.35 Å with Cu on Hg's site (4 S).", "The crystal's gap in r²SCAN is 0.74 eV, and the swap leaves no level deep in it, and no free electrons or holes.", "A learned potential (PET-OMat) gave DFT its first guesses, and found no other low minimum by pushing the atoms around this pair, leaving aside any in which it goes back. Also relaxed: Cu–Hg (3.86 Å), 0.01 eV higher; Cu–Hg (3.63 Å), 0.03 eV higher. Further pairs were relaxed only with that potential, which puts Hg–Si (3.81 Å), Cu–Si (3.82 Å), Cu–Si (3.78 Å) and 4 more higher, though it can misrank them."]}, "run_times": {"this_property": ["The learned potential PET-OMat, relaxations of a supercell with an antisite pair (64 atoms, 10 defect positions): 30 s on 16 vCPUs (Intel Xeon).", "r²SCAN relaxation in a fixed cell, 4 runs (64 atoms, 2×2×2 k-mesh): from 28 s (4 steps) to 43 s (5 steps) on 16 vCPUs (AMD EPYC), summing to 2.4 min.", "r²SCAN single point, 9 runs (64 atoms): from 48 s (2×2×2 k-mesh, spin-polarised) to 2.0 min (45 k-points) on 16 vCPUs (AMD EPYC), summing to 10 min.", "r²SCAN single point, 2 runs (16 atoms): 13 s (32 k-points) and 43 s (180 k-points) on 4 vCPUs (AMD EPYC).", "Together these used 3.6 vCPU-hours.", "Its runs, timed or not, include those on the perfect crystal."]}}